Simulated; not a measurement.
{"conductor": "RuAl (CsCl type)", "space_group": "Pm-3m (221)", "shape": "a free-standing wire along [110]", "atoms_in_the_bare_cut's_repeat": "Al8Ru8", "nominal_diameter_nm_at_r²SCAN's_lattice": 0.8, "series": ["The wires of RuAl (CsCl type) along [110]", "Conductors' bare wires of about 0.8 nm in diameter"], "about": "The ballistic conductance counts the channels that are open along the current, with the atoms at rest. It's the most that this perfect periodic structure could pass, with ideal contacts, and isn't a resistivity: a real line conducts far less once it's longer than a mean free path, and roughness can scatter its surface's states most.", "method": "Plane-wave PAW DFT in VASP, in r²SCAN, PBEsol and RPBE, at 450 eV, with the datasets Al and Ru_pv, about 11 Å of vacuum and no dipole correction. The structure is r²SCAN's, and in PBEsol and RPBE it's scaled evenly to that method's own bulk volume, without being relaxed again. The self-consistent run, which gives the work function, has a Gaussian smearing of 0.06 eV, and k-points that span 60 Å or more. In its fixed potential we took the bands and their slopes at 45 k-points in r²SCAN, on a mesh that is 3 times as fine near the Fermi level. Our own script then continued each level linearly across its cell of that mesh, found the chemical potential at 300 K, and averaged the number of open channels over the electrons' energies. The bulk's values are calculated likewise, along the same direction. The nominal diameter and cross-section are those of a cylinder that holds the conductor's atoms at the bulk's mean volume for an atom. The excess energy is at 0 K, over as much of the bulk crystal as its atoms make. 1 fΩ m² is 10⁻¹⁵ Ω m², and one quantum is 77.5 µS.", "structure_found_by": "Of the round cuts of about this diameter through the crystal, we took the one that breaks the fewest bonds for its girth and keeps near the formula, by a count of bonds and not by DFT. It keeps r²SCAN's bulk lattice along its axis, in the shortest repeat. PBEsol relaxed all its atoms, both as cut and from a shaken start with no symmetry. The shaken one ended no lower, to within 6 meV, so r²SCAN then relaxed the other. Longer repeats and other packings weren't searched, so it needn't be the lowest form, and a real wire might reconstruct or break up. r²SCAN's relaxation has 0.1 eV of smearing, and k-points that span 40 Å or more. With those it also tried a start with parallel moments and one with mixed signs. The cell is 0.730 eV lower with moments, so it was relaxed again with them, and the other methods start from those. Each method's final run also started from larger moments, whose state is taken, with no further relaxation, if it's over 3 meV lower. r²SCAN was also searched again with its final run's settings, from parallel and mixed moments, and the lowest settled state is taken if it's over 3 meV lower, in that method alone and with no further relaxation. Another magnetic order may be lower still.", "tests": "Our sums gave free electrons' exact conductance within 1% in one, two and three dimensions, but they can miscount at a node or a small gap, usually upwards, unless the mesh there is very fine. Several metals' bulk conductances are within about 1% of those that a second code, our DFT code, gave by another method, and CoSi's and CuAl2's within 3%. A finer mesh moved most tested bulks' by at most about 1%. In six wires, of Cu, Ru, Mo, NiAl, CoSi and NbAs, a cutoff of 600 eV, 5 Å more vacuum or denser k-points in the self-consistent run moved r²SCAN's conductance by at most 1.3%, its excess energy by 0.2% and its work function by 0.09 eV (2%). Two other settings matter more. ", "lab_check": "The conductance hasn't been checked against measurements. The work functions missed our check, on 24 clean faces of ten elements, in films of 1.5 nm or more, against Derry, Kern and Worth's recommended values (as arXiv:1902.07811 quotes them). On average r²SCAN's were 0.28 eV (5.9%) off, PBEsol's 0.20 eV (4.2%) and RPBE's 0.41 eV (8.7%), mostly too low, where our mark was 5%. Their changes between faces were 38 to 43% off, against a mark of 35%, though about 89% had the right sign.", "doubts": ["Some of these results are doubtful; see the notes after them."], "results": {"r²SCAN": {"ballistic_conductance_along": {"[110]": {"in_quanta_of_2e2_over_h": 5.42, "per_area_of_the_cross_section_per_fOhm_m2": 0.833, "the_bulk's_per_fOhm_m2": 1.36, "over_the_bulk's": 0.612, "quanta_with_the_chemical_potential_shifted_by_eV": {"-0.2": 5.05, "-0.1": 5.45, "+0.1": 4.97, "+0.2": 6.24}, "percent_in_the_up_spin": 54, "conductivity_over_the_bulk's_if_all_states_had_one_lifetime": 0.541}}, "density_of_states_at_the_chemical_potential_per_eV_and_atom_of_the_conductor": 0.351, "the_bulk's_density_of_states": 0.773, "work_function_eV": 4.26, "excess_energy_eV_per_atom": 1.155, "excess_energy_per_nominal_surface_J_m2": 2.79, "moments_in_the_atoms'_spheres_muB": {"least": -0.04, "most": 1.49, "sum": 7.02}}, "PBEsol": {"lengths_scaled_by": 0.9978, "ballistic_conductance_along": {"[110]": {"in_quanta_of_2e2_over_h": 7.03, "per_area_of_the_cross_section_per_fOhm_m2": 1.09, "the_bulk's_per_fOhm_m2": 1.37, "over_the_bulk's": 0.793, "quanta_with_the_chemical_potential_shifted_by_eV": {"-0.2": 5.48, "-0.1": 6.73, "+0.1": 7.11, "+0.2": 6.28}, "percent_in_the_up_spin": 45, "conductivity_over_the_bulk's_if_all_states_had_one_lifetime": 0.53}}, "density_of_states_at_the_chemical_potential_per_eV_and_atom_of_the_conductor": 1.26, "the_bulk's_density_of_states": 0.794, "work_function_eV": 4.3, "excess_energy_eV_per_atom": 1.234, "excess_energy_per_nominal_surface_J_m2": 3.0, "moments_in_the_atoms'_spheres_muB": {"least": -0.02, "most": 0.81, "sum": 3.54}}, "RPBE": {"lengths_scaled_by": 1.0125, "ballistic_conductance_along": {"[110]": {"in_quanta_of_2e2_over_h": 5.61, "per_area_of_the_cross_section_per_fOhm_m2": 0.842, "the_bulk's_per_fOhm_m2": 1.33, "over_the_bulk's": 0.635, "quanta_with_the_chemical_potential_shifted_by_eV": {"-0.2": 5.18, "-0.1": 5.42, "+0.1": 5.81, "+0.2": 6.73}, "percent_in_the_up_spin": 47, "conductivity_over_the_bulk's_if_all_states_had_one_lifetime": 0.471}}, "density_of_states_at_the_chemical_potential_per_eV_and_atom_of_the_conductor": 0.736, "the_bulk's_density_of_states": 0.855, "work_function_eV": 4.16, "excess_energy_eV_per_atom": 1.031, "excess_energy_per_nominal_surface_J_m2": 2.43, "moments_in_the_atoms'_spheres_muB": {"least": -0.02, "most": 1.3, "sum": 6.32}}, "PBEsol+SOC": {"no_result": "It's magnetic in PBEsol, and we added spin–orbit coupling only where there are no moments."}}, "agreement_on_the_conductance_per_area": {"[110]": {"range_across_methods_as_percent_of_their_mean": 27, "it_is": "below the bulk's in every method"}}, "inside_the_wire": {"about": "In r²SCAN. The shares of the conductance along [110] weigh each state by its projections on the atoms' spheres, which favour d orbitals.", "a_bond_joins_atoms_of_the_ideal_cut_within_A": 3.1, "percent_of_the_bulk's_bonds_lost": 34, "mean_change_in_a_bond's_length_percent": -2.3, "widest_distance_across_between_nuclei_A": 6.7, "percent_of_atoms_that_lost_a_bond": 88, "percent_of_the_conductance_on_those": 99}, "structure_in_r²SCAN": {"repeat_A": [[4.2186, 0.0, 0.0]], "currents'_directions": {"[110]": [1.0, 0.0, 0.0]}, "atoms_A": [["Al", 2.109, 3.604, 7.794], ["Al", 0.0, 5.396, 7.794], ["Ru", 0.0, 3.367, 9.325], ["Ru", 0.0, 3.367, 6.263], ["Ru", 2.109, 5.633, 9.326], ["Ru", 2.109, 5.633, 6.263], ["Al", 0.0, 1.32, 7.794], ["Al", 2.109, 3.483, 10.572], ["Al", 2.109, 3.484, 5.016], ["Ru", 2.11, 1.414, 9.082], ["Ru", 2.11, 1.414, 6.505], ["Al", 0.001, 5.516, 10.573], ["Al", 0.0, 5.517, 5.016], ["Al", 2.11, 7.68, 7.795], ["Ru", 0.0, 7.586, 9.083], ["Ru", 0.0, 7.586, 6.506]], "their_moments_muB": [-0.03, -0.03, 0.3, 0.3, 0.3, 0.3, -0.04, -0.02, -0.02, 1.48, 1.48, -0.02, -0.02, -0.04, 1.48, 1.48]}, "notes_on_the_results": {"doubts": ["It has moments in r²SCAN, unlike the bulk in these runs. r²SCAN tends to overestimate a metal's moments, so they may be too large or spurious."]}, "run_times": ["r²SCAN relaxation of a bulk crystal, in VASP (2 atoms): 20 s on 16 vCPUs (AMD EPYC).", "r²SCAN bands of a bulk crystal, in VASP (2 atoms): 431 s on 16 vCPUs (Intel Xeon).", "PBEsol relaxation of a bulk crystal, in VASP, 2 runs (2 atoms): 6 to 12 s each on 16 vCPUs (AMD EPYC, Intel Xeon).", "PBEsol bands of a bulk crystal, in VASP (2 atoms): 132 s on 16 vCPUs (Intel Xeon).", "RPBE relaxation of a bulk crystal, in VASP, 2 runs (2 atoms): 7 to 16 s each on 16 vCPUs (AMD EPYC).", "RPBE bands of a bulk crystal, in VASP (2 atoms): 176 s on 16 vCPUs (Intel Xeon).", "PBEsol bands with spin–orbit coupling of a bulk crystal, in VASP (2 atoms): 924 s on 16 vCPUs (AMD EPYC).", "PBEsol relaxation of a wire, in VASP, 2 runs (16 atoms): 162 to 528 s each on 32 vCPUs (AMD EPYC).", "r²SCAN relaxation of a wire, in VASP, 2 runs (16 atoms): 306 to 434 s each on 32 vCPUs (AMD EPYC).", "r²SCAN single point of a wire, in VASP, 5 runs (16 atoms): 244 to 835 s each on 32 vCPUs (AMD EPYC, Intel Xeon).", "r²SCAN relaxation of a wire, in VASP, which ended unfinished, 2 runs (16 atoms): 542 to 693 s each on 32 vCPUs (AMD EPYC).", "r²SCAN bands of a wire, in VASP (16 atoms): 1,205 s on 32 vCPUs (Intel Xeon).", "r²SCAN single point of a bulk crystal, in VASP (2 atoms): 220 s on 16 vCPUs (AMD EPYC).", "PBEsol bands of a wire, in VASP (16 atoms): 534 s on 32 vCPUs (Intel Xeon).", "PBEsol single point of a wire, in VASP (16 atoms): 346 s on 32 vCPUs (AMD EPYC).", "PBEsol single point of a bulk crystal, in VASP (2 atoms): 64 s on 16 vCPUs (AMD EPYC).", "RPBE bands of a wire, in VASP (16 atoms): 581 s on 32 vCPUs (Intel Xeon).", "RPBE single point of a wire, in VASP (16 atoms): 137 s on 32 vCPUs (Intel Xeon).", "RPBE single point of a bulk crystal, in VASP (2 atoms): 84 s on 16 vCPUs (AMD EPYC)."]}